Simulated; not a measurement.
{"formula": "Ba2Pd4PtBi3", "space_group": "P-4m2", "property": "electric field gradients and quadrupole couplings", "method": {"name": "r²SCAN+rVV10", "program": "our DFT code", "known_error": "These runs use's own PAW data, which differ from the ground state's."}, "notes": ["Spin–orbit coupling is left out, which can move the gradients at and beside Pt and Bi. In our tests it moved some heavy elements' by next to nothing, and Bi's in Bi₂Se₃ by over half.", "We haven't compared a gradient at Pt with measurement, so the known error doesn't cover it."], "caution": "Some of these results are doubtful; see the notes after them.", "values": {"sites": {"Ba": {"Vzz_1e21_V_per_m2": 1.47, "asymmetry": 0.86, "isotope": "137Ba", "quadrupole_coupling_size_MHz": 8.38, "highest_NQR_line_MHz": 4.67}, "Pd1": {"Vzz_1e21_V_per_m2": 2.65, "asymmetry": 0.0, "isotope": "105Pd", "quadrupole_coupling_size_MHz": 42.3, "highest_NQR_line_MHz": 12.7}, "Pd2": {"Vzz_1e21_V_per_m2": 3.06, "asymmetry": 0.0, "isotope": "105Pd", "quadrupole_coupling_size_MHz": 48.9, "highest_NQR_line_MHz": 14.7}, "Pd3": {"Vzz_1e21_V_per_m2": 2.05, "asymmetry": 0.23, "isotope": "105Pd", "quadrupole_coupling_size_MHz": 32.7, "highest_NQR_line_MHz": 9.71}, "Pt": {"Vzz_1e21_V_per_m2": 5.53, "asymmetry": 0.0}, "Bi1": {"Vzz_1e21_V_per_m2": -38.4, "asymmetry": 0.0, "Vzz_axis": "along c", "isotope": "209Bi", "quadrupole_coupling_size_MHz": 392, "highest_NQR_line_MHz": 65.4}, "Bi2": {"Vzz_1e21_V_per_m2": 6.91, "asymmetry": 0.2, "Vzz_axis": "along c (towards a neighbouring Pd)", "isotope": "209Bi", "quadrupole_coupling_size_MHz": 70.5, "highest_NQR_line_MHz": 11.7}}}, "structure": {"cell": {"a": 4.732, "c": 10.966}, "sites": [["Ba", "2g", 0, 0.5, 0.2599], ["Pd", "1a", 0, 0, 0], ["Pd", "1b", 0.5, 0.5, 0], ["Pd", "2g", 0, 0.5, 0.6242], ["Pt", "1c", 0.5, 0.5, 0.5], ["Bi", "1d", 0, 0, 0.5], ["Bi", "2g", 0, 0.5, 0.8735]], "relaxed_in": "r²SCAN+rVV10", "starting_structure": "a calculated one from the Alexandria database"}, "ground_state": {"method": "r²SCAN+rVV10", "program": "our DFT code", "energy_above_hull_meV_per_atom": 78, "magnetic_order": "none"}, "notes_on_the_results": {"notes": ["The gradients are for atoms at rest. Vzz is the tensor's principal value of largest size. A coupling is the size of eQVzz/h, for the isotope's tabulated quadrupole moment Q (Stone, IAEA, INDC(NDS)-0833, 2021, and for Bi arXiv:2503.19488). A site's number counts its element's sites in the structure's order.", "At Bi2, a coarser mesh of k-points changes the gradient by 6%.", "By Löwdin's projections in our DFT code, Bi1's p orbital along the axis of Vzz holds 1.18 electrons, and the two across it 1.07 each on average; Bi2's p orbital along the axis of Vzz holds 1.11 electrons, and the two across it 1.15 each on average. These counts move charge from anions to cations, so they compare only between sites with like neighbours, and to about 0.03 electron. In our tests an imbalance of under 0.2 electron followed the gradient poorly.", "The gradient at Pd1, Pd2, Pd3 and Pt is what is left of large parts that cancel. In our repeats of gradients over 0.3 × 10²¹ V/m² that passed our other checks, our DFT code's and VASP's sizes differed by over a quarter at 3 of 36 sites of Pd.", "At Ba, Pd1, Pd2, Pd3 and Pt, a coarser mesh of k-points may change the gradient by up to a quarter, or by 0.04 × 10²¹ V/m² where it is small.", "Where the asymmetry is near 1, Vzz's sign and axis say little."]}, "run_times": {"this_property": ["Our DFT code, r²SCAN+rVV10 single point with electric field gradients (10 atoms, 1,620 k-points): 3.4 min on 4 vCPUs (Intel Xeon).", "Our DFT code, r²SCAN+rVV10 single point with electric field gradients on a coarser k-mesh as a check (10 atoms, 768 k-points): 66 s on 4 vCPUs (Intel Xeon).", "Our DFT code, r²SCAN+rVV10 single point (10 atoms, 384 k-points): 1.8 min on 4 vCPUs (Intel Xeon).", "Together these used 25 vCPU-minutes."]}}